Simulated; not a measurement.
{"formula": "Sc2W3O12", "space_group": "Pbcn", "property": "Bader charges", "method": {"name": "r²SCAN, with Bader's analysis of the density", "program": "our DFT code", "known_error": "In our tests on over 100 crystals, our DFT code's and VASP's mean charges of an element differed by 0.01 e in the median, and by about 0.3 e at most, in perchlorates, where our DFT code's match a calculation with all the electrons."}, "notes": ["A Bader charge is not an oxidation state: in a salt it's usually smaller, and in an alloy it also counts how the atoms share the space.", "Our own script averages the atoms' charges, and gives any maximum of the density on a bond between two like atoms of a non-metal or metalloid to those atoms.", "The values leave out spin–orbit coupling.", "The remaining notes are on the crystal's structure and ground state.", "In a wide-gap oxide of Ti, V, Nb, Ta, Mo or W, the gap in r²SCAN is typically 0 to 15% below the measured edge of absorption, by our tests."], "values": {"mean_charges_e": {"Sc": 2.22, "W": 3.0, "O": -1.12}, "mean_basin_volumes_Å3": {"Sc": 8.4, "W": 12.1, "O": 18.8}}, "structure": {"cell": {"a": 13.365, "b": 9.621, "c": 9.718}, "sites": [["Sc", "8d", 0.119, 0.2493, 0.0342], ["W", "4c", 0, 0.9755, 0.25], ["W", "8d", 0.1444, 0.3959, 0.3809], ["O", "8d", 0.0275, 0.3216, 0.4247], ["O", "8d", 0.0604, 0.1301, 0.8742], ["O", "8d", 0.0904, 0.0828, 0.1689], ["O", "8d", 0.1397, 0.4219, 0.9081], ["O", "8d", 0.1692, 0.3634, 0.2044], ["O", "8d", 0.2392, 0.3212, 0.4853]], "relaxed_in": "r²SCAN", "starting_structure": "a measured one from the Crystallography Open Database"}, "ground_state": {"method": "r²SCAN", "program": "our DFT code", "energy_above_hull_meV_per_atom": 0, "magnetic_order": "none"}, "notes_on_the_results": {"notes": ["The basins leave out 11% of the cell, where the density is under 0.001 electrons per bohr³."]}, "run_times": {"this_property": ["Our DFT code, r²SCAN single point with Bader charges (68 atoms, 36 k-points): 51 s on 16 vCPUs (AMD EPYC)."]}}